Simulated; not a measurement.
{"formula": "TlCuThSe3", "space_group": "Cmcm", "property": "point defect", "of": {"defect": "Nb on Th's site"}, "method": {"name": "HSE06 supercell at one k-point, with the atoms held where r²SCAN+rVV10 left them after a search in PBEsol, and corrected for its size", "program": "VASP 6.6.1, with our DFT code for the band gap and the permittivities, and pydefect 0.10.1 for the correction"}, "notes": ["Charges from +2 to −3 were calculated, in a supercell of 48 atoms whose images lie 9.5 Å apart. There, at one mean-value k-point, away from Γ, VASP relaxed 27 defect structures with PBEsol, and then, with r²SCAN+rVV10, the best at each charge that the defect held. A relaxation stops, often at its first step in the second functional, once it is predicted to gain under 4 meV more in the first or 8 meV in the second, and that gain is counted. One that runs out of steps may have up to 50 meV left. The size correction (after Kumagai and Oba) uses a static permittivity of 15 to 21 by axis.", "Each charge's spin was chosen at a k-point that splits degenerate levels, and in PBEsol unless another came close there, so a higher one may be the true one. Only the nearest neighbours are listed, so longer bonds may be left out.", "The remaining notes are on the crystal's structure and ground state.", "r²SCAN+rVV10 puts Cu's and Ag's filled d levels too high, so such a compound's gap is typically 0.6 to 1.1 eV too narrow, and can close."], "caution": "Some of these results are doubtful; see the notes after them.", "structure": {"cell": {"a": 4.173, "b": 14.232, "c": 10.887}, "sites": [["Tl", "4c", 0, 0.2518, 0.25], ["Cu", "4c", 0, 0.5343, 0.25], ["Th", "4a", 0, 0, 0], ["Se", "4c", 0, 0.9328, 0.25], ["Se", "8f", 0, 0.367, 0.5664]], "relaxed_in": "r²SCAN+rVV10", "starting_structure": "a measured one from the Crystallography Open Database"}, "values": {"host_band_gap_eV": 2.26, "stable_charges": [1, 0, -1, -2], "transition_levels": [{"charges": "+1/0", "above_valence_band_eV": 0.82, "below_conduction_band_eV": 1.43}, {"charges": "0/-1", "above_valence_band_eV": 1.21, "below_conduction_band_eV": 1.05}, {"charges": "-1/-2", "above_valence_band_eV": 1.93, "below_conduction_band_eV": 0.32}]}, "ground_state": {"method": "r²SCAN+rVV10", "program": "our DFT code", "energy_above_hull_meV_per_atom": 0, "magnetic_order": "none"}, "notes_on_the_results": {"notes": ["VASP then ran HSE06 on five of the defect's structures and on the perfect cell, with the atoms held. Those are the states that were stable in r²SCAN or might become so, with any other spin that lay lowest in PBEsol but that neither of the two could hold, and the hybrid hasn't tested any other charge. The valence-band top is the perfect cell's highest level, moved by r²SCAN's step from its k-point to the true top, and the gap of 2.3 eV is HSE06's by our DFT code. These values leave out spin–orbit coupling, which narrows the ground state's gap by 0.02 eV.", "As the Fermi level rises through the gap, the defect's charge goes from +1 to 0, then −1, then −2. (+1/0) lies 0.82 eV above the valence-band top and 1.43 eV below the conduction-band bottom. (0/−1) lies 1.21 eV above the valence-band top and 1.05 eV below the conduction-band bottom. (−1/−2) lies 1.93 eV above the valence-band top and 0.32 eV below the conduction-band bottom.", "Counting from the valence-band top, the study from r²SCAN+rVV10's energies, in the same gap, has (+1/0) at 0.90 eV; (0/−1) at 1.28 eV; (−1/−2) at 1.90 eV.", "At a charge of +1, it has 6 Se at 2.51 to 3.06 Å and 2 Cu at 3.07 to 3.10 Å, where Th had 6 Se at 2.90 Å and 4 Cu at 3.46 Å (of which 2 Cu are now 3.74 Å away), and lies 0.3 Å off the site. At a charge of 0, with one unpaired electron and 88% of the atoms' spin on one Nb, it has 6 Se at 2.54 to 2.97 Å and 2 Cu at 3.14 Å, where Th had 6 Se at 2.90 Å and 4 Cu at 3.46 Å (of which 2 Cu are now 3.68 Å away), and lies 0.3 Å off the site. At a charge of −1, with two unpaired electrons and 94% of the atoms' spin on one Nb, it has 6 Se at 2.73 to 2.77 Å and 4 Cu at 3.41 to 3.47 Å, where Th had 6 Se at 2.90 Å and 4 Cu at 3.46 Å. At a charge of −2, with three unpaired electrons and 91% of the atoms' spin on one Nb, it has 6 Se at 2.77 to 2.82 Å and 4 Cu at 3.49 to 3.52 Å, where Th had 6 Se at 2.90 Å and 4 Cu at 3.46 Å.", "Where Nb has a partly filled d or f shell, its levels are less sure, since its structures and spins come from semilocal functionals, and a hybrid too can misplace such a shell. Much of the conduction-band bottom lies on Th, whose 5f levels r²SCAN+rVV10 misplaces, so the defect's levels are less sure than usual."], "on_the_method": {"known_error": "Twenty donors' levels were 0.13 eV from measured ones on average, but the eight deeper than 0.1 eV were 0.3 off and the worst 1.2."}}, "run_times": {"this_property": ["Our DFT code, r²SCAN single point, 2 runs (12 atoms): 15 s (48 k-points) and 26 s (144 k-points) on 4 vCPUs (AMD EPYC).", "Our DFT code, r²SCAN single point with band energies (12 atoms, 48 k-points, bands at 52 k-points): 11 s on 16 vCPUs (AMD EPYC).", "Our DFT code, r²SCAN single point with band energies (12 atoms, 48 k-points, bands at 16 k-points): 23 s on 4 vCPUs (AMD EPYC).", "Our DFT code, HSE06 single point with band energies (12 atoms, 48 k-points, bands at 2 k-points): 3.6 min on 16 vCPUs (Intel Xeon).", "Our DFT code, r²SCAN single point with band energies (12 atoms, 81 k-points, bands at 4 k-points): 17 s on 4 vCPUs (Intel Xeon).", "Our DFT code, r²SCAN DFPT Γ-point phonons, permittivity and Born charges with their ground state (12 atoms, 81 k-points, further k-points of its own for the field's response): 50 s on 16 vCPUs (AMD EPYC).", "pydefect, finite-size charge corrections, 32 runs: 1 to 3 s each on 4 vCPUs, summing to 58 s.", "Its runs, timed or not, include those on the perfect crystal, and the semilocal search for the defect's structures."]}}